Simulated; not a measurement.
{"series": "A free film of a compound in the phase rock salt (Fm-3m) with (110) faces, 3 layers of cations thick, at its crystal's own lattice, bare", "what_changes": "the compound", "about": "These values are gathered from the members' own records, and the series may have further members that aren't given here. A pair of members is compared in the methods that have both. The methods disagree on it if two put it in opposite orders, each by more than any stated margin, and it's otherwise too close to tell if one is within that margin. Signs are counted likewise. A percentage is null where the mean size is within the margin. Agreement between methods doesn't show that they're right.", "quantities": [{"quantity": "the mean surface energy of its two faces, in J/m²", "methods_and_checks": ["Single points, in VASP unless another code is named, on r²SCAN+rVV10 structures that the learned potential PET-MAD searched, at 0 K with static nuclei. One-shot HSE06 is HSE06's energy and levels on r²SCAN+rVV10's orbitals, without self-consistency. r²SCAN+rVV10's bare surface energies, as means over Wulff shapes, against 17 measured on oxides, nearly all by calorimetry on powders: 28% off on average (our mark is 25%), and 7 are too large in size; the changes between them are 79% off (mark 50%), and 37 of 49 go the right way. This missed our marks. The measurements disagree too: monoclinic ZrO2 has 3.45 J/m² by its heat of solution (Radha et al., 2009), and 1.93 by that of adsorbing water (Drazin and Castro, 2015). r²SCAN+rVV10's shifts of the outer atoms, against 18 from diffraction on TiO2, Al2O3, MgO and ZnO: 64% off on average (our mark is 40%), and 12 are too large in size; 16 of 18 have the right sign. This missed our marks. A search with twice the effort, from another seed, found a lower form, by over 0.02 J/m², in 0 of 40 bare films that keep their phase. The largest gain was 0.00 J/m², or 0% of their mean surface energy. The records give the forms so found, but a film with no such start may have missed as much."], "members": [{"member": "AlN", "note": "A film that we count as having left this phase is 0.64 J/m² lower in r²SCAN+rVV10. The gap of the film is closed in r²SCAN+rVV10, so electrons may have moved between its faces or into empty states. Its k-mesh is then too coarse, so its energies and the vacuum's step are unsure, and no band edge is given. Any faces with which it leaves its phase are passed over, so its faces needn't be those that it has at other thicknesses.", "r²SCAN+rVV10": 4.121, "r²SCAN": 3.888, "PBEsol": 3.731, "LDA": 3.911, "one-shot HSE06": 3.893, "HSE06": 3.878}, {"member": "GaN", "note": "A film that we count as having left this phase is 1.30 J/m² lower in r²SCAN+rVV10. The gap of the film is closed in r²SCAN+rVV10, so electrons may have moved between its faces or into empty states. Its k-mesh is then too coarse, so its energies and the vacuum's step are unsure, and no band edge is given. Any faces with which it leaves its phase are passed over, so its faces needn't be those that it has at other thicknesses.", "r²SCAN+rVV10": 2.646, "r²SCAN": 2.365, "PBEsol": 2.223, "LDA": 2.431}, {"member": "ZnO", "note": "A film that we count as having left this phase is 0.08 J/m² lower in r²SCAN+rVV10. The gap of the film is only 0.08 eV in r²SCAN+rVV10, so electrons may have moved between its faces or into empty states. Its k-mesh is then too coarse, so its energies and the vacuum's step are unsure, and no band edge is given.", "r²SCAN+rVV10": 2.177, "r²SCAN": 1.943, "PBEsol": 1.78, "LDA": 2.022}, {"member": "MgO", "r²SCAN+rVV10": 2.81, "r²SCAN": 2.646, "PBEsol": 2.481, "LDA": 2.674, "one-shot HSE06": 2.544, "HSE06": 2.537}], "agreement": {"margin": 0.02, "all methods": {"on_each_member's_sign": {"agree": 4, "disagree": 0}, "on_each_pair's_order": {"agree": 6, "disagree": 0}}, "r²SCAN against r²SCAN+rVV10": {"on_each_member's_sign": {"agree": 4, "disagree": 0}, "on_each_pair's_order": {"agree": 6, "disagree": 0}, "mean_difference": -0.228, "mean_absolute_difference_as_percent_of_the_mean_size": 7.8, "mean_absolute_difference_in_changes_between_members_as_percent_of_their_mean_size": 5.9}, "PBEsol against r²SCAN+rVV10": {"on_each_member's_sign": {"agree": 4, "disagree": 0}, "on_each_pair's_order": {"agree": 6, "disagree": 0}, "mean_difference": -0.385, "mean_absolute_difference_as_percent_of_the_mean_size": 13.1, "mean_absolute_difference_in_changes_between_members_as_percent_of_their_mean_size": 4.8}, "LDA against r²SCAN+rVV10": {"on_each_member's_sign": {"agree": 4, "disagree": 0}, "on_each_pair's_order": {"agree": 6, "disagree": 0}, "mean_difference": -0.179, "mean_absolute_difference_as_percent_of_the_mean_size": 6.1, "mean_absolute_difference_in_changes_between_members_as_percent_of_their_mean_size": 4.9}, "one-shot HSE06 against r²SCAN+rVV10": {"on_each_member's_sign": {"agree": 2, "disagree": 0}, "on_each_pair's_order": {"agree": 1, "disagree": 0}, "mean_difference": -0.247, "mean_absolute_difference_as_percent_of_the_mean_size": 7.1, "mean_absolute_difference_in_changes_between_members_as_percent_of_their_mean_size": 2.9}, "HSE06 against r²SCAN+rVV10": {"on_each_member's_sign": {"agree": 2, "disagree": 0}, "on_each_pair's_order": {"agree": 1, "disagree": 0}, "mean_difference": -0.258, "mean_absolute_difference_as_percent_of_the_mean_size": 7.4, "mean_absolute_difference_in_changes_between_members_as_percent_of_their_mean_size": 2.3}}}, {"quantity": "the film's energy over the compound's usual crystal, in meV per cation", "methods_and_checks": ["Single points, in VASP unless another code is named, on r²SCAN+rVV10 structures that the learned potential PET-MAD searched, at 0 K with static nuclei. One-shot HSE06 is HSE06's energy and levels on r²SCAN+rVV10's orbitals, without self-consistency. r²SCAN+rVV10's bare surface energies, as means over Wulff shapes, against 17 measured on oxides, nearly all by calorimetry on powders: 28% off on average (our mark is 25%), and 7 are too large in size; the changes between them are 79% off (mark 50%), and 37 of 49 go the right way. This missed our marks. The measurements disagree too: monoclinic ZrO2 has 3.45 J/m² by its heat of solution (Radha et al., 2009), and 1.93 by that of adsorbing water (Drazin and Castro, 2015). r²SCAN+rVV10's shifts of the outer atoms, against 18 from diffraction on TiO2, Al2O3, MgO and ZnO: 64% off on average (our mark is 40%), and 12 are too large in size; 16 of 18 have the right sign. This missed our marks. A search with twice the effort, from another seed, found a lower form, by over 0.02 J/m², in 0 of 40 bare films that keep their phase. The largest gain was 0.00 J/m², or 0% of their mean surface energy. The records give the forms so found, but a film with no such start may have missed as much."], "members": [{"member": "AlN", "note": "A film that we count as having left this phase is 0.64 J/m² lower in r²SCAN+rVV10. The gap of the film is closed in r²SCAN+rVV10, so electrons may have moved between its faces or into empty states. Its k-mesh is then too coarse, so its energies and the vacuum's step are unsure, and no band edge is given. Any faces with which it leaves its phase are passed over, so its faces needn't be those that it has at other thicknesses.", "r²SCAN+rVV10": 2258.4, "r²SCAN": 2188.8, "PBEsol": 1990.0, "LDA": 2057.1, "one-shot HSE06": 2174.6, "HSE06": 2166.3}, {"member": "GaN", "note": "A film that we count as having left this phase is 1.30 J/m² lower in r²SCAN+rVV10. The gap of the film is closed in r²SCAN+rVV10, so electrons may have moved between its faces or into empty states. Its k-mesh is then too coarse, so its energies and the vacuum's step are unsure, and no band edge is given. Any faces with which it leaves its phase are passed over, so its faces needn't be those that it has at other thicknesses.", "r²SCAN+rVV10": 2253.0, "r²SCAN": 2167.3, "PBEsol": 2036.7, "LDA": 2144.9}, {"member": "ZnO", "note": "A film that we count as having left this phase is 0.08 J/m² lower in r²SCAN+rVV10. The gap of the film is only 0.08 eV in r²SCAN+rVV10, so electrons may have moved between its faces or into empty states. Its k-mesh is then too coarse, so its energies and the vacuum's step are unsure, and no band edge is given.", "r²SCAN+rVV10": 1310.1, "r²SCAN": 1240.3, "PBEsol": 1176.7, "LDA": 1295.9}, {"member": "MgO", "r²SCAN+rVV10": 1449.3, "r²SCAN": 1364.8, "PBEsol": 1279.6, "LDA": 1379.2, "one-shot HSE06": 1311.9, "HSE06": 1308.5}], "agreement": {"margin": 3.0, "all methods": {"on_each_member's_sign": {"agree": 4, "disagree": 0}, "on_each_pair's_order": {"agree": 5, "disagree": 1}}, "r²SCAN against r²SCAN+rVV10": {"on_each_member's_sign": {"agree": 4, "disagree": 0}, "on_each_pair's_order": {"agree": 6, "disagree": 0}, "mean_difference": -77.4, "mean_absolute_difference_as_percent_of_the_mean_size": 4.3, "mean_absolute_difference_in_changes_between_members_as_percent_of_their_mean_size": 1.7}, "PBEsol against r²SCAN+rVV10": {"on_each_member's_sign": {"agree": 4, "disagree": 0}, "on_each_pair's_order": {"agree": 5, "disagree": 1}, "mean_difference": -197.0, "mean_absolute_difference_as_percent_of_the_mean_size": 10.8, "mean_absolute_difference_in_changes_between_members_as_percent_of_their_mean_size": 12.4}, "LDA against r²SCAN+rVV10": {"on_each_member's_sign": {"agree": 4, "disagree": 0}, "on_each_pair's_order": {"agree": 5, "disagree": 1}, "mean_difference": -98.4, "mean_absolute_difference_as_percent_of_the_mean_size": 5.4, "mean_absolute_difference_in_changes_between_members_as_percent_of_their_mean_size": 16.4}, "one-shot HSE06 against r²SCAN+rVV10": {"on_each_member's_sign": {"agree": 2, "disagree": 0}, "on_each_pair's_order": {"agree": 1, "disagree": 0}, "mean_difference": -111.0, "mean_absolute_difference_as_percent_of_the_mean_size": 6.0, "mean_absolute_difference_in_changes_between_members_as_percent_of_their_mean_size": 6.6}, "HSE06 against r²SCAN+rVV10": {"on_each_member's_sign": {"agree": 2, "disagree": 0}, "on_each_pair's_order": {"agree": 1, "disagree": 0}, "mean_difference": -116.0, "mean_absolute_difference_as_percent_of_the_mean_size": 6.3, "mean_absolute_difference_in_changes_between_members_as_percent_of_their_mean_size": 6.0}}}, {"quantity": "the mean surface stress, in N/m", "methods_and_checks": ["Single points, in VASP unless another code is named, on r²SCAN+rVV10 structures that the learned potential PET-MAD searched, at 0 K with static nuclei. One-shot HSE06 is HSE06's energy and levels on r²SCAN+rVV10's orbitals, without self-consistency. It hasn't been checked against measurements. A search with twice the effort, from another seed, found a lower form, by over 0.02 J/m², in 0 of 40 bare films that keep their phase. The largest gain was 0.00 J/m², or 0% of their mean surface energy. The records give the forms so found, but a film with no such start may have missed as much."], "members": [{"member": "AlN", "note": "A film that we count as having left this phase is 0.64 J/m² lower in r²SCAN+rVV10. The gap of the film is closed in r²SCAN+rVV10, so electrons may have moved between its faces or into empty states. Its k-mesh is then too coarse, so its energies and the vacuum's step are unsure, and no band edge is given. Any faces with which it leaves its phase are passed over, so its faces needn't be those that it has at other thicknesses.", "r²SCAN+rVV10": 2.84}, {"member": "GaN", "note": "A film that we count as having left this phase is 1.30 J/m² lower in r²SCAN+rVV10. The gap of the film is closed in r²SCAN+rVV10, so electrons may have moved between its faces or into empty states. Its k-mesh is then too coarse, so its energies and the vacuum's step are unsure, and no band edge is given. Any faces with which it leaves its phase are passed over, so its faces needn't be those that it has at other thicknesses.", "r²SCAN+rVV10": 2.57}, {"member": "ZnO", "note": "A film that we count as having left this phase is 0.08 J/m² lower in r²SCAN+rVV10. The gap of the film is only 0.08 eV in r²SCAN+rVV10, so electrons may have moved between its faces or into empty states. Its k-mesh is then too coarse, so its energies and the vacuum's step are unsure, and no band edge is given.", "r²SCAN+rVV10": 3.29}, {"member": "MgO", "r²SCAN+rVV10": 1.85}]}]}